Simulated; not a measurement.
{"formula": "Ba2MnPtO6", "space_group": "P-3m1", "property": "effective masses", "method": {"name": "r²SCAN+U without spin–orbit coupling or phonons, as the bare bands' conductivity masses, averaged over each edge's carriers at 300 K", "program": "The DFT code and BoltzTraP2 26.3.1"}, "notes": ["A carrier's mass is the harmonic mean over directions.", "The distance to the next band is the least at one k-point, among the states within 0.1 eV of the edge.", "The masses are averaged over magnetic domains.", "Spin–orbit coupling on its heavy atoms can change the masses markedly.", "The moments are held in their order, which a real crystal may have lost at 300 K. Another order, even of nearly the same energy, can halve or double a heavy mass.", "These masses can depend strongly on the U, and with the same U two codes differed by a quarter in one of our tests. Real carriers in such a crystal may hop as small polarons, which are left out.", "The remaining notes are on the crystal's structure and ground state.", "In our tests on oxides, the gap in r²SCAN with a U missed measured ones by 0.5 eV on average, and was about as often too wide as too narrow.", "r²SCAN+U can choose the wrong magnetic order, or give one to a crystal that really has none."], "caution": "Some of these results are doubtful; see the notes after them.", "structure": {"cell": {"a": 5.712, "c": 5.12}, "sites": [["Ba", "2d", "1/3", "2/3", 0.2364], ["Mn", "1a", 0, 0, 0], ["Pt", "1b", 0, 0, 0.5], ["O", "6i", 0.1511, 0.8489, 0.7667]], "relaxed_in": "r²SCAN+U (U = 1.7 eV on Mn)", "starting_structure": "a calculated one from the Alexandria database"}, "values": {"electron_mass_mₑ": 3.9, "electron_masses_by_direction_mₑ": {"in the ab plane": 3.9, "along c": 3.8}, "electron_density_of_states_mass_mₑ": 3.8, "effective_density_of_conduction_states_at_300_K_per_cm3": 1.8e+20, "distance_to_the_next_conduction_band_of_its_spin_eV": 0.01, "hole_mass_mₑ": 3.2, "hole_masses_by_direction_mₑ": {"in the ab plane": 5.6, "along c": 1.8}, "hole_density_of_states_mass_mₑ": 7.2, "effective_density_of_valence_states_at_300_K_per_cm3": 4.8e+20, "distance_to_the_next_valence_band_of_its_spin_eV": 0.01}, "ground_state": {"method": "r²SCAN+U", "program": "dft", "energy_above_hull_meV_per_atom": 16, "magnetic_order": "antiferromagnetic"}, "notes_on_the_results": {"notes": ["The magnetic cell is twice as large as the crystal's primitive cell. That folds the bands, so the next band can be the same one, brought from another wavevector."], "on_the_method": {"known_error": "We have no test on magnets or on bands as narrow as its electrons' and holes', whose masses depend strongly on the functional and the U, and whose real carriers often hop as small polarons."}}, "run_times": {"this_property": ["r²SCAN+U single point with band energies, 6 runs (20 atoms, 192 k-points, spin-polarised): from 30 s (bands at 14 k-points) to 78 s (bands at 320 k-points) on 16 vCPUs (AMD EPYC), summing to 5.8 min.", "BoltzTraP2, band interpolation and Boltzmann transport (20 atoms, 18 bands, 595 irreducible k-points): 30 s on 4 vCPUs (AMD EPYC).", "Together these used 96 vCPU-minutes."]}}